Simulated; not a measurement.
{"subject": "Diffusion of one Ti adatom on Cu(100)", "series": ["Adatoms on Cu(100), in which the adatom changes", "Ti adatoms on metals' fcc (100) faces, in which the substrate's metal changes"], "substrate": "The cell has Cu₈₀ and one adatom, in 10.07 × 10.07 Å at 90°, and is 22.6 Å high. It was cut from the fcc crystal (a = 3.561 Å in r²SCAN+rVV10), with close-packed rows along x, and its lowest 32 atoms are held. The clean slab was relaxed in each semilocal method, also from one random shake, which found nothing lower by over 0.02 eV. No other reconstruction was tried, whatever the real face does.", "method": {"r²SCAN+rVV10": "Plane-wave PAW in the DFT code, with a cutoff of 450 eV (the middle of a smooth one), 3 × 3 k-points centred on Γ, Gaussian smearing of 0.15 eV extrapolated to zero, and a dipole correction. Spin is collinear, with a free moment. Each site and saddle is converged to 0.03 eV/Å on DFT's own forces, and each saddle's DFT curvature along its path is negative or nearly zero, unless a doubt says otherwise. Forces had an SCF tolerance of 1e-6 eV an atom, which is looser than the default. Each energy had the default, and the program's search for lower electronic states.", "PBEsol": "Converged in the same way at its own lattice constant (+0.1%), with a cutoff of 420 eV. Its points began at r²SCAN+rVV10's, and it had no search of its own for other sites or paths.", "RPBE": "Converged in the same way at its own lattice constant (+3.2%), with a cutoff of 420 eV. Its points began at r²SCAN+rVV10's, and it had no search of its own for other sites or paths.", "search": "The learned potential PET-MAD-S v1.6.0 and then PET-OMat-S v1.0.0, corrected to this case's 30 r²SCAN+rVV10 points, proposed the structures. From 5 unlike places it found 1 site and traced 1 path between sites, and 3 exchanges with one surface atom, of which DFT followed the lowest if it came within about 0.6 eV of the hops. Every energy here is DFT's, but which sites a saddle joins, and the stability of each point in other directions, rest on that corrected potential.", "left_out": "The energies have no zero-point or thermal part, and no spin–orbit coupling. The cell is neutral, and the surface has no defects but those named."}, "known_errors": ["Against 87 measured barriers on flat faces, mostly of metals, r²SCAN+rVV10's median error is 26% (0.08 eV), more often too high than too low, which misses our mark of 20%. Between cases that share an adatom or a substrate and differ by over 0.1 eV, it has the right order in 169 of 186 pairs, with a mean error of 47% of the mean difference. The measurements have errors too, and those of different laboratories sometimes differ severalfold. On the 67 that all three have, the median errors are 25% in r²SCAN+rVV10, 26% in PBEsol and 19% in RPBE.", "Against 26 measured adsorption energies of metal atoms, nearly all on metals, r²SCAN+rVV10's median error is 26% (0.53 eV; always guessing the measured median gives 15%), and it binds too strongly in 21. That misses our mark of 10%.", "A harder search from other starts, begun on another potential, was made for 24 random cases of this sort. It changed none of 31 barriers by over 0.03 eV, and 2 more had a value in only one of the searches. Rearranged structures are only met by chance, and it met one over 0.1 eV below the usual search's lowest in 1 of those cases. In one its lowest site was 1.6 eV (20%) higher.", "In 15 random cases on flat metals, two more layers with a finer k-mesh and more vacuum changed barriers by a mean of 0.01 eV (2% of their mean size) and at most 0.03 eV, and adsorption energies by a mean of 0.04 eV (1% or less of their mean size) and at most 0.14 eV. In 1 case the larger cell gave no barrier. In one more the two cells' lowest sites were unlike structures, 2.8 eV apart.", "In 11 random cases on flat metals, a wider cell changed barriers by a mean of 0.01 eV (3% of their mean size) and at most 0.07 eV, and adsorption energies by a mean of 0.04 eV (1% of their mean size) and at most 0.11 eV. In one more the two cells' lowest sites were unlike structures, 1.1 eV apart."], "meanings": "An adsorption energy is from the clean slab and the free atom, and is negative where the atom binds. A barrier for hopping is the highest saddle on the lowest route that was found from the adatom's lowest site to a copy of it, less that site's energy. A structure counts as rearranged, and not as a site, if an atom of the slab has left its place, or if the adatom lies over 2 Å below where it would touch the slab from above (by covalent radii). In an exchange the adatom takes a surface atom's place, and that atom becomes the adatom. Its barrier also counts from the lowest site.", "energies_eV": {"barrier for hopping, in the easiest direction": {"r²SCAN+rVV10": 0.381, "PBEsol": 0.55, "RPBE": 0.446}, "barrier for exchange with a surface atom": {"r²SCAN+rVV10": 0.888, "PBEsol": 0.769, "RPBE": 0.613}, "adsorption energy": {"r²SCAN+rVV10": -3.45, "PBEsol": -4.133, "RPBE": -3.079}}, "agreement_between_methods": ["The barrier for hopping spans 0.169 eV among these 3 methods, or 37% of their mean size.", "The adsorption energy spans 1.054 eV among these 3 methods, or 30% of their mean size.", "Of the easiest hop and exchange, the easiest hop is lower in r²SCAN+rVV10, PBEsol and RPBE.", "They agree on the sign of each energy that more than one of them gives."], "rates_per_second": {"about": "At 25, 100, 250 and 400 °C, for crossing one copy of that saddle from the site that its barrier counts from, by transition-state theory with no tunnelling or recrossing. Every method takes r²SCAN+rVV10's prefactors, which treat the adatom alone, on a held slab, as a quantum harmonic oscillator. The prefactors haven't been checked against measurements, and an error of 0.1 eV in a barrier changes a rate 49-fold at 25 °C and 5.6-fold at 400 °C.", "hopping, in the easiest direction": {"prefactor": "3.5e12, 3.5e12, 3.5e12, 3.5e12 (from vibrations of 3.6, 3.7 and 5.5 THz at the site, and 3.5 and 6.0 THz across the saddle)", "r²SCAN+rVV10": "1.3e6, 2.5e7, 7.4e8, 4.9e9", "PBEsol": "1.8e3, 1.3e5, 1.7e7, 2.6e8", "RPBE": "1.0e5, 3.3e6, 1.8e8, 1.6e9", "fastest_over_slowest": "7.2e2, 1.9e2, 42, 18"}, "exchange with a surface atom": {"prefactor": "3.5e12, 3.5e12, 3.5e12, 3.5e12 (assumed to be that for hopping in the easiest direction, so these rates may be tenfold off or more)", "r²SCAN+rVV10": "3.4e-3, 3.5e0, 9.7e3, 7.8e5", "PBEsol": "3.5e-1, 1.4e2, 1.4e5, 6.1e6", "RPBE": "1.5e2, 1.8e4, 4.3e6, 8.9e7", "fastest_over_slowest": "4.5e4, 5.2e3, 4.5e2, 1.1e2"}}, "routes_in_r²SCAN+rVV10": {"barrier for hopping, in the easiest direction": "Routes of this height span the whole plane. On the corrected potential one of them has 1 move, of 2.5 Å, and advances by (-2.5, 0.0) Å.", "barrier for exchange with a surface atom": "On the corrected potential the Cu atom that is pushed out ends 3.8 Å from where the adatom was."}, "sites_and_saddles_in_r²SCAN+rVV10": {"lowest site": {"place": "a fourfold hollow", "nearest_neighbours_A": "2 Cu at 2.51, 1 Cu at 2.53, 1 Cu at 2.54", "height_over_the_clean_slab's_outermost_atom_A": 1.76, "most_displaced_atom_of_the_slab": "Cu, by 0.06 Å", "adatom's_Bader_charge_e": 0.95, "adatom's_Hirshfeld_moment_muB": 1.87, "cell's_moment_muB": 2.35, "change_in_the_work_function_eV": -0.8, "atoms_around_the_adatom_A": "Ti 0.00 0.00 0.00; Cu -1.27 -1.28 -1.76; Cu 1.28 1.27 -1.76; Cu -1.30 1.29 -1.75; Cu 1.30 -1.30 -1.75; Cu 0.00 0.00 -3.50"}, "saddle of the hop": {"energy_over_the_lowest_site_eV": 0.381, "place": "a bridge", "nearest_neighbours_A": "2 Cu at 2.38", "height_over_the_clean_slab's_outermost_atom_A": 1.85, "most_displaced_atom_of_the_slab": "Cu, by 0.15 Å", "adatom's_Bader_charge_e": 0.91, "adatom's_Hirshfeld_moment_muB": 1.96, "cell's_moment_muB": 2.41, "change_in_the_work_function_eV": -0.82, "adatom's_rough_share_of_the_motion_along_the_path": 0.97, "atoms_around_the_adatom_A": "Ti 0.00 0.00 0.00; Cu -1.34 0.00 -1.97; Cu 1.35 0.00 -1.97; Cu -1.24 2.46 -1.79; Cu -1.24 -2.46 -1.79; Cu 1.25 2.46 -1.79; Cu 1.25 -2.46 -1.79; Cu 0.00 1.27 -3.62; Cu 0.00 -1.27 -3.62"}, "saddle of the exchange": {"energy_over_the_lowest_site_eV": 0.888, "nearest_neighbours_A": "2 Cu at 2.42, 1 Cu at 2.43, 1 Cu at 2.62", "height_over_the_clean_slab's_outermost_atom_A": 1.26, "most_displaced_atom_of_the_slab": "Cu, by 1.45 Å, with its neighbours 2 Cu at 2.26, 1 Ti at 2.43, 1 Cu at 2.49, 1 Cu at 2.56 Å", "adatom's_Bader_charge_e": 1.09, "adatom's_Hirshfeld_moment_muB": 1.55, "cell's_moment_muB": 1.9, "change_in_the_work_function_eV": -0.39, "adatom's_rough_share_of_the_motion_along_the_path": 0.31, "atoms_around_the_adatom_A": "Ti 0.00 0.00 0.00; Cu -0.96 1.80 -1.29; Cu 1.80 -0.96 -1.29; Cu -1.69 -1.69 -0.41; Cu 1.63 1.63 -1.24; Cu 0.34 0.34 -2.88; Cu -2.13 0.40 -2.94; Cu 0.40 -2.13 -2.94; Cu -3.55 -0.73 -1.25; Cu -0.73 -3.55 -1.25; Cu 1.72 -3.42 -1.26; Cu -3.42 1.72 -1.26; Cu -2.09 -2.09 -2.90; Cu 2.89 0.40 -3.01; Cu 0.40 2.89 -3.01"}, "end of the exchange": {"nearest_neighbours_A": "1 Cu at 2.52, 2 Cu at 2.56, 1 Cu at 2.63, 2 Cu at 2.65, 2 Cu at 2.68, 1 Cu at 2.78", "height_over_the_clean_slab's_outermost_atom_A": 0.31, "most_displaced_atom_of_the_slab": "Cu, by 2.61 Å, with its neighbours 1 Cu at 2.36, 2 Cu at 2.43, 1 Ti at 2.52 Å", "place": "in the place of the atom that it pushed out", "adatom's_Bader_charge_e": 1.3, "adatom's_Hirshfeld_moment_muB": 1.13, "cell's_moment_muB": 1.59, "change_in_the_work_function_eV": -0.17, "atoms_around_the_adatom_A": "Ti 0.00 0.00 0.00; Cu -1.49 -1.49 1.39; Cu 2.54 -0.09 -0.32; Cu -0.09 2.54 -0.32; Cu 1.17 1.17 -2.04; Cu -0.11 -2.64 -0.25; Cu -2.64 -0.11 -0.25; Cu 1.16 -1.33 -2.02; Cu -1.33 1.16 -2.02; Cu -1.34 -1.34 -2.04; Cu 2.40 2.40 -0.30; Cu 2.40 -2.58 -0.29; Cu -2.58 2.40 -0.29; Cu -2.65 -2.65 -0.32; Cu -0.08 -0.08 -3.82"}}, "clean_surface": {"work_function_eV": {"r²SCAN+rVV10": 4.6, "PBEsol": 4.63, "RPBE": 4.31}, "top_layer's_d_band_centre_from_the_Fermi_level_eV": {"r²SCAN+rVV10": {"Cu": -2.51}}}, "free_atom": {"moment_muB": {"r²SCAN+rVV10": 4.0, "PBEsol": 4.0, "RPBE": 3.7}, "note": "Each is that method's lowest state, while the real atom has 2 unpaired electrons (by ASE's table)."}, "run_times": ["r²SCAN+rVV10 relaxation of a bulk metal in the DFT code (1 atoms): 8 s on 8 vCPUs (AMD EPYC).", "r²SCAN+rVV10 relaxation of a clean slab (80 atoms): 375 s on 16 vCPUs (AMD EPYC).", "search for sites and paths on the learned potential PET-MAD-S v1.6.0 (81 atoms): 206 s on 8 vCPUs (AMD EPYC).", "r²SCAN+rVV10 single points that steer the search in the DFT code, 4 runs (81 atoms): 240 to 401 s each on 16 vCPUs (AMD EPYC, Intel Xeon).", "search for sites and paths on the learned potential PET-OMat-S v1.0.0, corrected to the DFT points so far, 3 runs (81 atoms): 149 to 239 s each on 8 vCPUs (AMD EPYC).", "r²SCAN+rVV10 points that settle a minimum, and its search for lower states, in the DFT code, 2 runs (81 atoms): 889 to 2,465 s each on 16 vCPUs (AMD EPYC, Intel Xeon 6975P-C).", "r²SCAN+rVV10 points that settle a saddle, and its search for lower states, in the DFT code, 2 runs (81 atoms): 1,009 to 1,397 s each on 16 vCPUs (Intel Xeon, Intel Xeon 6975P-C).", "r²SCAN+rVV10 single point of a clean slab, with the search for lower states, in the DFT code (80 atoms): 395 s on 16 vCPUs (AMD EPYC).", "r²SCAN+rVV10 states of a free atom in the DFT code (1 atoms): 146 s on 8 vCPUs (AMD EPYC).", "r²SCAN+rVV10 single points for the adatom's vibrations in the DFT code, 2 runs (81 atoms): 1,320 to 2,681 s each on 16 vCPUs (Intel Xeon, Intel Xeon 6975P-C).", "PBEsol relaxation of a bulk metal in the DFT code (1 atoms): 7 s on 8 vCPUs (AMD EPYC).", "PBEsol relaxation of a clean slab, 2 runs (80 atoms): 21 to 191 s each on 16 vCPUs (AMD EPYC).", "PBEsol single point of a clean slab, with the search for lower states, in the DFT code (80 atoms): 195 s on 16 vCPUs (AMD EPYC).", "PBEsol states of a free atom in the DFT code (1 atoms): 24 s on 8 vCPUs (AMD EPYC).", "PBEsol points that settle a minimum, and its search for lower states, in the DFT code (81 atoms): 902 s on 16 vCPUs (Intel Xeon 6975P-C).", "PBEsol points that settle a saddle, and its search for lower states, in the DFT code, 2 runs (81 atoms): 370 to 574 s each on 16 vCPUs (AMD EPYC, Intel Xeon 6975P-C).", "RPBE relaxation of a bulk metal in the DFT code (1 atoms): 6 s on 8 vCPUs (AMD EPYC).", "RPBE relaxation of a clean slab, 2 runs (80 atoms): 19 to 221 s each on 16 vCPUs (AMD EPYC).", "RPBE single point of a clean slab, with the search for lower states, in the DFT code (80 atoms): 235 s on 16 vCPUs (AMD EPYC).", "RPBE states of a free atom in the DFT code (1 atoms): 65 s on 8 vCPUs (AMD EPYC).", "RPBE points that settle a minimum, and its search for lower states, in the DFT code (81 atoms): 1,400 s on 16 vCPUs (Intel Xeon).", "RPBE points that settle a saddle, and its search for lower states, in the DFT code, 2 runs (81 atoms): 347 to 1,029 s each on 16 vCPUs (AMD EPYC, Intel Xeon)."]}